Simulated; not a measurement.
{"formula": "ZnIn2Te4", "space_group": "P-42m", "property": "Seebeck coefficient against doping and temperature", "of": {"carriers": "electrons"}, "method": {"name": "Boltzmann equation at a constant relaxation time, on r²SCAN's bands with spin–orbit coupling and without rVV10", "program": "The DFT code and BoltzTraP2 26.3.1", "known_error": "In our tests on 18 doped crystals with gaps under 1 eV in r²SCAN, it missed 76 measured coefficients by 24 μV/K in the median, and nine in ten by under 100."}, "notes": ["BoltzTraP2 interpolated the bands from 173 k-points that symmetry leaves distinct, and misses further points near the edges by about 1 meV.", "Each mass is that of one parabolic band with as many electrons and the same conductivity or Seebeck coefficient. Those are of the electrons alone, and count the undoped crystal's own among them.", "The values without an axis are for grains of all orientations side by side.", "While one sign of carrier conducts, the coefficient depends on how the relaxation time changes with energy, and not on its length. The second set of values has scattering in proportion to the density of states, which in doped crystals missed measurements by more, nearly always falling short, and sometimes had the wrong sign.", "The highest power factor is sought among the dopings of 10¹⁷ to 10²¹ per cm³ that give the coefficient the carriers' own sign, and leave the Fermi level within 0.5 eV of the gap.", "Doping only moves the Fermi level in the static crystal's bands, which is crude at 10²¹ per cm³. Phonon drag and polarons are left out, and whether the crystal can be so doped or so heated isn't calculated.", "The remaining notes are on the crystal's structure and ground state.", "Without spin–orbit coupling, a narrow gap in r²SCAN+rVV10 of a compound of Sb, Te, Hg or Tl can be too wide as well as too narrow.", "With spin–orbit coupling a gap in r²SCAN+rVV10 is usually too narrow, so it needn't be nearer the real one than the gap without."], "caution": "Some of these results are doubtful; see the notes after them.", "structure": {"cell": {"a": 6.19, "c": 6.115}, "sites": [["Zn", "1a", 0, 0, 0], ["In", "2f", 0.5, 0, 0.5], ["Te", "4n", 0.2647, 0.2647, 0.2139]], "relaxed_in": "r²SCAN+rVV10", "starting_structure": "a calculated one from the Alexandria database"}, "values": {"net_doping_per_cm3": [1e+18, 1e+19, 1e+20, 1e+21], "seebeck_coefficient_microvolt_per_K": {"300 K": [-403, -218, -79, null], "600 K": [-509, -314, -142, null], "900 K": [-555, -373, -189, -68]}, "seebeck_coefficient_with_scattering_by_density_of_states_microvolt_per_K": {"300 K": [-314, -146, -44, null], "600 K": [-430, -240, -88, null], "900 K": [-484, -299, -125, -13]}, "seebeck_coefficient_by_axis_microvolt_per_K": {"a": {"300 K": [-406, -221, -81, null], "600 K": [-512, -317, -144, null], "900 K": [-558, -376, -192, -69]}, "c": {"300 K": [-397, -214, -76, null], "600 K": [-503, -309, -138, null], "900 K": [-552, -367, -185, -66]}}, "conductivity_over_relaxation_time_1e18_per_ohm_m_s": {"300 K": [0.11, 1.1, 10, null], "600 K": [0.11, 1.0, 9.9, null], "900 K": [0.1, 0.98, 9.4, 69]}, "conductivity_over_relaxation_time_by_axis_1e18_per_ohm_m_s": {"a": {"300 K": [0.1, 1.0, 9.9, null], "600 K": [0.099, 0.98, 9.5, null], "900 K": [0.096, 0.93, 9.0, 68]}, "c": {"300 K": [0.13, 1.3, 12, null], "600 K": [0.12, 1.2, 11, null], "900 K": [0.11, 1.1, 10, 71]}}, "undoped_seebeck_coefficient_microvolt_per_K": {"600 K": -413, "900 K": -315}, "undoped_seebeck_coefficient_with_scattering_by_density_of_states_microvolt_per_K": {"600 K": -410, "900 K": -381}, "undoped_seebeck_coefficient_by_axis_microvolt_per_K": {"a": {"600 K": -356, "900 K": -292}, "c": {"600 K": -517, "900 K": -358}}, "undoped_conductivity_over_relaxation_time_1e18_per_ohm_m_s": {"600 K": 0.00045, "900 K": 0.02}, "undoped_conductivity_over_relaxation_time_by_axis_1e18_per_ohm_m_s": {"a": {"600 K": 0.00044, "900 K": 0.02}, "c": {"600 K": 0.00048, "900 K": 0.021}}, "undoped_carriers_of_each_sign_per_cm3": {"600 K": 3100000000000000.0, "900 K": 1.5e+17}, "fermi_level_above_the_conduction_band_bottom_eV": {"300 K": [-0.05, 0.02, 0.15, null], "600 K": [-0.16, -0.04, 0.13, null], "900 K": [-0.3, -0.12, 0.09, 0.48]}, "conductivity_mass_in_electron_masses": {"300 K": [0.25, 0.26, 0.27, null], "600 K": [0.27, 0.27, 0.28, null], "900 K": [0.29, 0.29, 0.3, 0.41]}, "seebeck_mass_in_electron_masses": {"300 K": [0.49, 0.52, 0.59, null], "600 K": [0.56, 0.57, 0.61, null], "900 K": [0.6, 0.6, 0.63, 0.77]}, "highest_power_factor_over_relaxation_time_1e10_W_per_m_K2_s": {"300 K": 6.9, "600 K": 20, "900 K": 37}, "doping_at_that_power_factor_per_cm3": {"300 K": 5e+19, "600 K": 1e+20, "900 K": 2e+20}, "seebeck_coefficient_at_that_power_factor_microvolt_per_K": {"300 K": -111, "600 K": -127, "900 K": -131}, "gap_of_these_bands_eV": 0.93}, "ground_state": {"method": "r²SCAN+rVV10", "program": "dft", "energy_above_hull_meV_per_atom": 0, "magnetic_order": "none"}, "notes_on_the_results": {"notes": ["The undoped crystal's own electrons and holes change the coefficient by 10 μV/K or more up to 10¹⁸ per cm³ at 900 K, and the second set's often at heavier doping and lower temperature too. Those values hang on the gap, and on giving electrons and holes the same relaxation time. r²SCAN usually makes a gap too narrow. HSE06 gives these bands a gap of 1.23 eV.", "The bands have a gap of 0.93 eV, against a gap of 1.20 eV without spin–orbit coupling.", "Within 0.3 eV of their bottom, the conduction bands have minima at A (one valley), at Γ (one valley, shared by 2 bands, 0.02 eV higher) and at A (one valley, in one spin–orbit branch, 0.07 eV higher). Valleys with a barrier of under 15 meV between them count as one. Where the coupling parts the spins, a valley that is named for a point may lie beside it.", "The undoped values hang on the gap, and the coefficient above all on the assumption that electrons and holes have the same relaxation time. At 600 K they hold only for a perfect crystal, since a real one's defects can outnumber so few carriers. At 300 K the gap is too wide for the sums to give them.", "A null Seebeck coefficient at one doping is where the Fermi level would lie over 0.5 eV beyond the gap, which wasn't calculated."]}, "run_times": {"this_property": ["r²SCAN single point, 2 runs (7 atoms): 7 s (36 k-points) and 11 s (180 k-points) on 4 vCPUs (AMD EPYC).", "r²SCAN single point with band energies, 2 runs (7 atoms, 36 k-points): 8 s (bands at 6 k-points) and 16 s (bands at 54 k-points) on 4 vCPUs (AMD EPYC).", "r²SCAN+SOC single point with band energies, 4 runs (7 atoms, 36 k-points): from 20 s (bands at 22 k-points) to 34 s (bands at 62 k-points) on 16 vCPUs (Intel Xeon), summing to 1.9 min.", "BoltzTraP2, band interpolation and Boltzmann transport (7 atoms, 14 bands, 173 irreducible k-points): 7 s on 4 vCPUs (Intel Xeon).", "BoltzTraP2, band interpolation and search for valleys (7 atoms, 14 bands, 173 irreducible k-points): 6 s on 4 vCPUs (Intel Xeon).", "Together these used 34 vCPU-minutes."]}}